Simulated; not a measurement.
{"material": "amorphous Al₀.₈Hf₀.₂O₁.₆ on monolayer WS₂", "family": "amorphous insulators on monolayer channels", "design": {"channel": "WS2", "host": "Al", "guest": "Hf", "share": 0.2, "nitrogen": 0}, "what": "one periodic stack of amorphous Al₀.₈Hf₀.₂O₁.₆ and monolayer WS₂, with two interfaces", "formula": "Al40Hf10W12H8O84S24", "method": "A stack is periodic, with one perfect trigonal prismatic sheet of 12 formula units between the two faces of a film of the insulator. The film was melted and quenched alone by the learned potential PET-MAD, with every mass set to 25 u, and four hydrogens on each face, which extra anions balance (two H₂O in an oxide). Restraints kept it within 21 Å, the anions apart, and each hydrogen on an anion near its face. That potential, with D3's dispersion, laid the sheet on the film and set the stack's height. Then r²SCAN+rVV10 relaxed its atoms for up to about eight steps at Γ, and r²SCAN at one other k-point lined up the sheet and the film's middle by the potentials at their atoms. The insulator's edges are medians over 6 cells of the glass alone, which PET-MAD quenched and r²SCAN relaxed. They are from PBE0 with 1/ε∞ of exact exchange, in one snapshot of PET-MAD's zero-point and 300 K vibrations. The sheet is cut from the 2H crystal, as r²SCAN+rVV10 relaxes that. Its edges are the free sheet's in HSE06, each moved as spin–orbit coupling moves r²SCAN's. The code is our DFT code, but for the crystal, the spin–orbit shifts and the glass's ε∞, which are VASP's.", "check_against_measurements": {"summary": "This method failed its check, against 20 barriers for holes by photoemission on MoS₂ and WS₂ of one or more layers. A change of insulator was 1.31 eV off (root mean square), where 0.5 was allowed and predicting no change gives 1.28. The values were 1.0 eV off, and the worst, one each of TiO₂ and ZnO, 2.5 eV. Three changes of channel on silica were 0.95 eV off, against 0.57. Six conduction edges by internal photoemission were from 0.4 eV too low to 1.4 eV too high. These figures are from before hydrogen was tethered to the anions in the melt. The channel's gap, which the barrier for electrons subtracts, is unchecked, as are the density, the permittivity and the bonds.", "properties": {}}, "caveats": ["The barriers rest on the dipoles of the film's faces, which the potential and the assumed amount of hydrogen set, and the standard errors leave that out. The potential feels no long-range field, and nothing keeps a film unpolarised. So a stack's barriers are for the film's middle, between faces whose own can differ by 2 eV. An insulator that is grown on a sheet may meet it quite differently, and its screening of the sheet's gap isn't included.", "A stack has a gap if r²SCAN gives it over 0.3 eV at its one k-point. The others are averaged in, and the mean is unsound if they are the majority.", "By our own rule, a cell is partly crystallised if its cations' strongest Bragg peak is over half a perfect crystal's. Glassy ones have 0.15 to 0.4 of it, and some lie between.", "The hybrid's gaps of these glasses can miss those of real films by about 2 eV either way. Silica's is 9.9 eV against a measured 8.9 (Afanas'ev and Stesmans, 2000).", "The quick quench leaves defects in some films, such as molecules of water, or silicon with under four anions."], "against_photoemission": "This very pair wasn't compared. In the check's Al₂O₃ on monolayer WS₂, the barrier for holes is 0.32 eV above one group's measured value. This design may miss by another amount.", "this_stack": {"electron_barrier_ev": 1.771, "hole_barrier_ev": 3.218, "r2scan_gap_at_one_k_point_ev": 2.479}, "mean_of_all_stacks": {"electron_barrier_ev": 1.955, "hole_barrier_ev": 3.032, "percent_with_a_gap": 100.0}, "partly_crystallised": false, "strongest_bragg_peak_of_the_cations": 0.139, "closest_pair_across_without_hydrogen": {"atoms": "S–O", "angstrom": 3.03}, "hydrogens_on_no_anion": 0, "oxygens_with_two_or_more_hydrogens": 0, "quench_ps": 13.8, "structure_from_learned_potential": {"lattice_angstrom": [[10.97, 0.0, 0.0], [-5.485, 9.5, 0.0], [0.0, 0.0, 25.789]], "sites_fractional": [["W", 0.1698, 0.6676, 0.0551], ["S", 0.8368, 0.3338, 0.9943], ["S", 0.836, 0.3337, 0.1158], ["W", 0.3371, 0.001, 0.0537], ["S", 0.0038, 0.6667, 0.9942], ["S", 0.0035, 0.6689, 0.1151], ["W", 0.17, 0.168, 0.0536], ["S", 0.8363, 0.8342, 0.9938], ["S", 0.8381, 0.8349, 0.1152], ["W", 0.3378, 0.5009, 0.0551], ["S", 0.0026, 0.1675, 0.9939], ["S", 0.0042, 0.1665, 0.1153], ["W", 0.5038, 0.8341, 0.0548], ["S", 0.1689, 0.4995, 0.9959], ["S", 0.1703, 0.5009, 0.1155], ["W", 0.5038, 0.3344, 0.0544], ["S", 0.17, 0.0005, 0.993], ["S", 0.1709, 0.0023, 0.1129], ["W", 0.6705, 0.6677, 0.0548], ["S", 0.3374, 0.3356, 0.9938], ["S", 0.3361, 0.3331, 0.1149], ["W", 0.8367, 0.0008, 0.0548], ["S", 0.5034, 0.6675, 0.9944], ["S", 0.504, 0.6683, 0.1155], ["W", 0.6702, 0.1674, 0.0549], ["S", 0.3365, 0.8326, 0.9941], ["S", 0.3368, 0.8355, 0.115], ["W", 0.8363, 0.5001, 0.0549], ["S", 0.5041, 0.1677, 0.9937], ["S", 0.5022, 0.1669, 0.1148], ["W", 0.0031, 0.8341, 0.0539], ["S", 0.6706, 0.5014, 0.9941], ["S", 0.6699, 0.501, 0.1154], ["W", 0.0016, 0.3323, 0.0554], ["S", 0.6697, 0.0005, 0.9943], ["S", 0.6701, 0.0009, 0.1155], ["O", 0.1847, 0.2055, 0.7568], ["Al", 0.9944, 0.6872, 0.685], ["O", 0.9957, 0.8335, 0.5424], ["O", 0.444, 0.142, 0.4823], ["Al", 0.0173, 0.2671, 0.4642], ["Al", 0.3981, 0.2361, 0.5258], ["O", 0.9175, 0.4968, 0.6898], ["O", 0.3169, 0.197, 0.2785], ["O", 0.8341, 0.2476, 0.3388], ["O", 0.4359, 0.0069, 0.69], ["O", 0.3613, 0.0009, 0.5983], ["O", 0.1409, 0.0552, 0.859], ["Hf", 0.8648, 0.8396, 0.7441], ["O", 0.6145, 0.0656, 0.6043], ["O", 0.6048, 0.2357, 0.7623], ["O", 0.8999, 0.7857, 0.6662], ["O", 0.4201, 0.2444, 0.6501], ["O", 0.9637, 0.6678, 0.4504], ["Al", 0.5293, 0.294, 0.4361], ["Hf", 0.5047, 0.5604, 0.7393], ["O", 0.7638, 0.2597, 0.525], ["O", 0.6043, 0.9845, 0.3229], ["O", 0.6399, 0.2079, 0.4198], ["Al", 0.2673, 0.5899, 0.3777], ["Al", 0.2191, 0.0737, 0.7341], ["Hf", 0.1539, 0.0739, 0.3955], ["Al", 0.5364, 0.8713, 0.3768], ["Al", 0.4669, 0.0271, 0.3252], ["O", 0.8637, 0.7573, 0.83], ["Al", 0.2312, 0.7355, 0.7731], ["O", 0.3692, 0.4924, 0.7963], ["Hf", 0.7184, 0.4183, 0.7326], ["O", 0.1352, 0.6187, 0.5207], ["Al", 0.4771, 0.9462, 0.56], ["Al", 0.2493, 0.1408, 0.6247], ["O", 0.8547, 0.473, 0.8106], ["O", 0.6519, 0.875, 0.4246], ["O", 0.0666, 0.9363, 0.7644], ["Al", 0.0802, 0.1437, 0.8206], ["O", 0.854, 0.8716, 0.2489], ["O", 0.242, 0.6708, 0.4332], ["O", 0.842, 0.138, 0.4413], ["Al", 0.4843, 0.5608, 0.3636], ["Al", 0.7005, 0.1445, 0.4708], ["Hf", 0.7809, 0.5859, 0.4014], ["O", 0.1305, 0.5112, 0.3364], ["O", 0.1846, 0.9477, 0.4467], ["Al", 0.7724, 0.1066, 0.5652], ["O", 0.7242, 0.7551, 0.517], ["O", 0.9579, 0.1903, 0.5303], ["O", 0.8853, 0.6582, 0.7463], ["Al", 0.921, 0.0836, 0.6453], ["Al", 0.3583, 0.9765, 0.4499], ["Al", 0.4592, 0.2996, 0.3274], ["O", 0.8334, 0.7233, 0.3476], ["O", 0.4426, 0.7, 0.3542], ["O", 0.3712, 0.8821, 0.5007], ["Al", 0.8613, 0.3593, 0.644], ["O", 0.856, 0.4722, 0.3658], ["O", 0.3046, 0.6107, 0.8891], ["O", 0.1914, 0.0063, 0.671], ["Hf", 0.827, 0.782, 0.5823], ["O", 0.9427, 0.9189, 0.4349], ["O", 0.1128, 0.9343, 0.2196], ["O", 0.0026, 0.4118, 0.4345], ["O", 0.1778, 0.5569, 0.784], ["O", 0.9025, 0.04, 0.8007], ["O", 0.4147, 0.8502, 0.7751], ["Hf", 0.7402, 0.4261, 0.5409], ["O", 0.0849, 0.9819, 0.3258], ["O", 0.7176, 0.5635, 0.5918], ["Al", 0.0902, 0.5964, 0.5859], ["O", 0.4335, 0.6367, 0.4875], ["O", 0.56, 0.21, 0.3146], ["O", 0.1152, 0.32, 0.83], ["Hf", 0.3755, 0.6083, 0.629], ["O", 0.2448, 0.1937, 0.5597], ["Al", 0.3462, 0.4566, 0.4657], ["Al", 0.7034, 0.2975, 0.3591], ["O", 0.6046, 0.4938, 0.6895], ["Al", 0.5197, 0.1381, 0.6389], ["O", 0.609, 0.6183, 0.4161], ["O", 0.3938, 0.7539, 0.5755], ["O", 0.9125, 0.4702, 0.5873], ["O", 0.1722, 0.7716, 0.7152], ["Al", 0.6121, 0.73, 0.4674], ["O", 0.1068, 0.1787, 0.6374], ["Al", 0.5555, 0.8483, 0.7411], ["O", 0.6504, 0.7618, 0.7623], ["Al", 0.9405, 0.6575, 0.8105], ["O", 0.8219, 0.9685, 0.5952], ["O", 0.6054, 0.3954, 0.3773], ["O", 0.8972, 0.2257, 0.622], ["O", 0.6962, 0.4465, 0.4698], ["O", 0.8335, 0.1116, 0.2427], ["O", 0.3263, 0.0426, 0.7798], ["O", 0.4341, 0.4866, 0.5992], ["O", 0.1186, 0.7341, 0.6261], ["O", 0.3117, 0.4703, 0.6949], ["O", 0.4932, 0.7298, 0.6883], ["O", 0.4289, 0.9478, 0.3921], ["Al", 0.8385, 0.9909, 0.4145], ["O", 0.3629, 0.1904, 0.3858], ["Al", 0.3208, 0.705, 0.5038], ["Al", 0.247, 0.4999, 0.8384], ["O", 0.3223, 0.4704, 0.4001], ["O", 0.468, 0.4575, 0.3123], ["Al", 0.1725, 0.9476, 0.8202], ["O", 0.9542, 0.2728, 0.7288], ["O", 0.1669, 0.4912, 0.6069], ["O", 0.8483, 0.9936, 0.3456], ["O", 0.1885, 0.3851, 0.5003], ["O", 0.0906, 0.1976, 0.4197], ["Hf", 0.125, 0.3011, 0.5726], ["O", 0.6128, 0.487, 0.7845], ["Al", 0.0139, 0.8402, 0.4758], ["Hf", 0.1566, 0.3752, 0.7464], ["O", 0.6825, 0.2977, 0.6594], ["O", 0.6356, 0.9994, 0.5157], ["Al", 0.548, 0.4246, 0.6239], ["Al", 0.0679, 0.5864, 0.4567], ["Al", 0.2644, 0.8935, 0.6573], ["O", 0.4236, 0.3549, 0.4755], ["O", 0.316, 0.9441, 0.2922], ["Al", 0.8966, 0.8771, 0.3133], ["Al", 0.7867, 0.0887, 0.3063], ["O", 0.6557, 0.0308, 0.7499], ["O", 0.1264, 0.7654, 0.8223], ["Al", 0.973, 0.4066, 0.3638], ["Al", 0.492, 0.0517, 0.7559], ["O", 0.5445, 0.3088, 0.5677], ["Al", 0.2093, 0.0069, 0.2752], ["O", 0.8563, 0.9969, 0.703], ["Al", 0.8381, 0.1036, 0.752], ["H", 0.8398, 0.0318, 0.2297], ["H", 0.2902, 0.2612, 0.264], ["H", 0.9278, 0.8777, 0.2264], ["H", 0.14, 0.8758, 0.2011], ["H", 0.2548, 0.5916, 0.9214], ["H", 0.879, 0.4098, 0.8271], ["H", 0.8819, 0.8203, 0.8587], ["H", 0.5748, 0.4399, 0.8168]]}, "structure_after_r2scan": {"lattice_angstrom": [[10.97, 0.0, 0.0], [-5.485, 9.5, 0.0], [0.0, 0.0, 25.789]], "sites_fractional": [["W", 0.1911, 0.6563, 0.0479], ["S", 0.8581, 0.3229, 0.987], ["S", 0.8568, 0.3228, 0.109], ["W", 0.3583, 0.9901, 0.047], ["S", 0.0246, 0.6558, 0.9866], ["S", 0.0246, 0.6573, 0.1084], ["W", 0.1912, 0.1566, 0.047], ["S", 0.8577, 0.8233, 0.9864], ["S", 0.8587, 0.8233, 0.1082], ["W", 0.3583, 0.4899, 0.0479], ["S", 0.0239, 0.1568, 0.9867], ["S", 0.0248, 0.1552, 0.1088], ["W", 0.5249, 0.8229, 0.0477], ["S", 0.1892, 0.487, 0.9882], ["S", 0.1912, 0.4897, 0.109], ["W", 0.5245, 0.3231, 0.0474], ["S", 0.1916, 0.9901, 0.986], ["S", 0.1924, 0.9905, 0.1071], ["W", 0.6912, 0.6566, 0.0475], ["S", 0.3581, 0.3239, 0.9865], ["S", 0.3577, 0.3224, 0.1083], ["W", 0.858, 0.9898, 0.0476], ["S", 0.5244, 0.6562, 0.9868], ["S", 0.5251, 0.6567, 0.1087], ["W", 0.6912, 0.1564, 0.0477], ["S", 0.3582, 0.823, 0.9869], ["S", 0.3581, 0.8238, 0.1084], ["W", 0.8578, 0.4896, 0.0477], ["S", 0.5254, 0.157, 0.9864], ["S", 0.5241, 0.1563, 0.1083], ["W", 0.0249, 0.8234, 0.047], ["S", 0.6916, 0.49, 0.9867], ["S", 0.6909, 0.4897, 0.1084], ["W", 0.0233, 0.3218, 0.0485], ["S", 0.6912, 0.9897, 0.9868], ["S", 0.6914, 0.9897, 0.1086], ["O", 0.1797, 0.2077, 0.7589], ["Al", 0.9908, 0.6911, 0.6872], ["O", 0.9921, 0.8359, 0.5448], ["O", 0.437, 0.144, 0.4841], ["Al", 0.0118, 0.2677, 0.4658], ["Al", 0.3932, 0.2393, 0.5278], ["O", 0.9136, 0.5006, 0.6917], ["O", 0.3122, 0.2001, 0.2793], ["O", 0.8272, 0.2489, 0.3406], ["O", 0.4322, 0.0109, 0.692], ["O", 0.3582, 0.0041, 0.6], ["O", 0.1367, 0.059, 0.8611], ["Hf", 0.8604, 0.8429, 0.7472], ["O", 0.6104, 0.0681, 0.606], ["O", 0.6013, 0.2383, 0.7641], ["O", 0.8969, 0.7887, 0.6682], ["O", 0.4178, 0.2495, 0.6515], ["O", 0.9571, 0.6688, 0.4533], ["Al", 0.5237, 0.2958, 0.4382], ["Hf", 0.4994, 0.5623, 0.7403], ["O", 0.7582, 0.2616, 0.5264], ["O", 0.5967, 0.9858, 0.3246], ["O", 0.6343, 0.2094, 0.4218], ["Al", 0.2612, 0.5923, 0.3792], ["Al", 0.2144, 0.0757, 0.7368], ["Hf", 0.1465, 0.0744, 0.3972], ["Al", 0.5289, 0.8724, 0.3784], ["Al", 0.459, 0.0286, 0.3268], ["O", 0.8585, 0.76, 0.8326], ["Al", 0.2264, 0.7388, 0.7752], ["O", 0.3639, 0.4948, 0.797], ["Hf", 0.7146, 0.4215, 0.7349], ["O", 0.1308, 0.6213, 0.5226], ["Al", 0.4724, 0.949, 0.5618], ["Al", 0.2454, 0.1474, 0.6276], ["O", 0.8493, 0.4755, 0.8123], ["O", 0.6433, 0.8747, 0.4266], ["O", 0.0629, 0.9388, 0.767], ["Al", 0.0762, 0.1481, 0.8231], ["O", 0.8387, 0.8659, 0.2516], ["O", 0.2358, 0.6724, 0.4349], ["O", 0.8372, 0.1387, 0.4425], ["Al", 0.4791, 0.5631, 0.3651], ["Al", 0.6962, 0.146, 0.4724], ["Hf", 0.7755, 0.5875, 0.4035], ["O", 0.1238, 0.5134, 0.3383], ["O", 0.1781, 0.9483, 0.4482], ["Al", 0.7671, 0.1079, 0.567], ["O", 0.7196, 0.7565, 0.5188], ["O", 0.9508, 0.1895, 0.5314], ["O", 0.8821, 0.6616, 0.7489], ["Al", 0.9153, 0.086, 0.6479], ["Al", 0.352, 0.9786, 0.4516], ["Al", 0.4523, 0.3008, 0.329], ["O", 0.8295, 0.7273, 0.3507], ["O", 0.4363, 0.7017, 0.3553], ["O", 0.3668, 0.8848, 0.5022], ["Al", 0.8579, 0.3627, 0.6462], ["O", 0.8495, 0.4735, 0.3679], ["O", 0.3111, 0.6295, 0.885], ["O", 0.1889, 0.0115, 0.6732], ["Hf", 0.8237, 0.7849, 0.5845], ["O", 0.9372, 0.9222, 0.4375], ["O", 0.1037, 0.942, 0.2201], ["O", 0.9965, 0.413, 0.4365], ["O", 0.1726, 0.5596, 0.7836], ["O", 0.8993, 0.0437, 0.8025], ["O", 0.4097, 0.8531, 0.7774], ["Hf", 0.7373, 0.429, 0.5423], ["O", 0.0781, 0.9861, 0.3268], ["O", 0.7172, 0.5669, 0.5938], ["Al", 0.0867, 0.5999, 0.5879], ["O", 0.4269, 0.6374, 0.4893], ["O", 0.5539, 0.2116, 0.3162], ["O", 0.1118, 0.3248, 0.8316], ["Hf", 0.3712, 0.611, 0.631], ["O", 0.2414, 0.1997, 0.5623], ["Al", 0.3386, 0.4572, 0.4673], ["Al", 0.6969, 0.2989, 0.3609], ["O", 0.6024, 0.4974, 0.6912], ["Al", 0.516, 0.1409, 0.6408], ["O", 0.6026, 0.6192, 0.418], ["O", 0.3894, 0.7564, 0.5771], ["O", 0.9093, 0.4725, 0.5892], ["O", 0.1683, 0.7771, 0.7175], ["Al", 0.6056, 0.7301, 0.4697], ["O", 0.1011, 0.1817, 0.6397], ["Al", 0.5503, 0.8498, 0.7443], ["O", 0.6458, 0.7633, 0.7638], ["Al", 0.9346, 0.6595, 0.8136], ["O", 0.816, 0.9698, 0.5978], ["O", 0.599, 0.3964, 0.3794], ["O", 0.8941, 0.2291, 0.6229], ["O", 0.6904, 0.4485, 0.4717], ["O", 0.829, 0.1147, 0.2453], ["O", 0.3223, 0.0456, 0.7823], ["O", 0.4382, 0.497, 0.6016], ["O", 0.1158, 0.7375, 0.6282], ["O", 0.3067, 0.4699, 0.6958], ["O", 0.4847, 0.7311, 0.6912], ["O", 0.4213, 0.949, 0.3935], ["Al", 0.8294, 0.9891, 0.4164], ["O", 0.3555, 0.1896, 0.387], ["Al", 0.316, 0.7076, 0.5056], ["Al", 0.2428, 0.5053, 0.8385], ["O", 0.3168, 0.4736, 0.4017], ["O", 0.4643, 0.4602, 0.314], ["Al", 0.1685, 0.9506, 0.823], ["O", 0.9492, 0.2735, 0.7291], ["O", 0.1625, 0.4934, 0.6088], ["O", 0.8405, 0.9941, 0.3477], ["O", 0.1817, 0.3873, 0.5026], ["O", 0.091, 0.2027, 0.4221], ["Hf", 0.1157, 0.302, 0.5745], ["O", 0.6066, 0.4892, 0.7862], ["Al", 0.0084, 0.8425, 0.4779], ["Hf", 0.1516, 0.3768, 0.7474], ["O", 0.6786, 0.3007, 0.661], ["O", 0.6311, 0.0015, 0.5173], ["Al", 0.5476, 0.429, 0.6257], ["Al", 0.0622, 0.5878, 0.4589], ["Al", 0.2608, 0.8976, 0.6593], ["O", 0.4178, 0.3573, 0.4772], ["O", 0.3075, 0.947, 0.2938], ["Al", 0.89, 0.8788, 0.315], ["Al", 0.7794, 0.0896, 0.3085], ["O", 0.6509, 0.0321, 0.7526], ["O", 0.1215, 0.7678, 0.8248], ["Al", 0.9663, 0.4075, 0.3654], ["Al", 0.4875, 0.0541, 0.758], ["O", 0.5417, 0.3131, 0.569], ["Al", 0.2015, 0.0103, 0.2757], ["O", 0.8506, 0.9981, 0.7053], ["Al", 0.8333, 0.1062, 0.7541], ["H", 0.8308, 0.0333, 0.2316], ["H", 0.289, 0.265, 0.2631], ["H", 0.9113, 0.8755, 0.2277], ["H", 0.1263, 0.8827, 0.1999], ["H", 0.262, 0.6422, 0.9132], ["H", 0.8431, 0.4056, 0.8361], ["H", 0.8711, 0.8193, 0.8619], ["H", 0.5708, 0.446, 0.8192]]}, "definitions": "The barrier for holes is the channel's valence edge less the insulator's, and that for electrons is the insulator's conduction edge less the channel's. By our own rule, the glass's valence edge passes over one filled level for every 20 anions, which in oxides usually puts it 0.2 to 0.7 eV under the highest, and with nitrogen can put it further. Its conduction edge passes over up to as many empty levels that are spread over fewer than ten atoms.", "run_times": ["r²SCAN and HSE06 on the channel in our DFT code, 2 runs (3 to 12 atoms): 22 to 28 s each on 16 vCPUs (AMD EPYC, Intel Xeon).", "melt, quench and vibrations of the glass with PET-MAD, 6 runs (117 atoms): 940 to 1,363 s each on 4 vCPUs (Intel Xeon).", "r²SCAN relaxation of the glass in our DFT code, 6 runs (117 atoms): 84 to 136 s each on 16 vCPUs (AMD EPYC).", "levels of the glass in our DFT code, once with HSE06 and twice with dielectric-dependent PBE0, 6 runs (117 atoms): 218 to 411 s each on 16 vCPUs (AMD EPYC).", "melt and quench of the film with PET-MAD, 16 runs (142 atoms): 1,001 to 2,588 s each on 4 vCPUs (AMD EPYC, Intel Xeon).", "relaxation of the sheet on the film with PET-MAD and D3, 16 runs (178 atoms): 310 to 1,304 s each on 4 vCPUs (AMD EPYC, Intel Xeon).", "r²SCAN+rVV10 relaxation of the stack in our DFT code, 16 runs (178 atoms): 63 to 173 s each on 16 vCPUs (AMD EPYC, Intel Xeon)."]}